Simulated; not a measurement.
{"formula": "HgCN2", "space_group": "P2_1/c", "property": "surface energy and band edges", "of": {"face": "(0 1 0)", "termination": "CN2, with Hg at 0.17 Å beneath it as cut"}, "method": {"name": "r²SCAN+rVV10 on a slab, with HSE06 for the band edges that are marked so", "program": "dft", "known_error": "In our tests on ten faces, ionisation energies were on average 0.4 eV off in HSE06 and 0.8 in r²SCAN, and up to 1.1 and 1.7 too low (MgO), and seven faces' affinities 0.3 and 0.4 eV off on average, and up to 0.9 and 1.2; the surface energy is untested."}, "notes": ["Layers, chains or molecules can stay where the learned potential left them, with forces under the limit, so the outer atoms' moves are unsure.", "The cut breaks 5.8 Hg–N (2.08 Å) bonds per nm², besides 5.8 Hg–N (2.71 Å) contacts, for the two new faces together.", "The slab is bare and stoichiometric. A learned potential (PET-OMat) chose its cut and starting positions, from which r²SCAN+rVV10 relaxed it, with its middle held. A reconstruction may have been missed.", "The values leave out spin–orbit coupling.", "The remaining notes are on the crystal's structure and ground state.", "The gap in r²SCAN+rVV10 is typically 20 to 30% too narrow, by our tests."], "caution": "Some of these results are doubtful; see the notes after them.", "values": {"surface_energy_J_per_m2": 0.56, "ionisation_energy_eV": 6.7, "electron_affinity_eV": 4.5, "ionisation_energy_hse06_eV": 7.27, "electron_affinity_hse06_eV": 4.06, "gap_at_face_eV": 2.2, "tensile_surface_stress_averaged_over_directions_N_per_m": 0.7, "outer_atoms_move_out_from_slab_middle_A": {"N": {"least": -0.27, "greatest": 0.6}, "C": 0.07}}, "structure": {"cell": {"a": 5.488, "b": 6.997, "c": 6.725, "beta": 111.48}, "sites": [["Hg", "4e", 0.0075, 0.1138, 0.2557], ["C", "4e", 0.434, 0.6386, 0.7753], ["N", "4e", 0.1835, 0.6385, 0.7086], ["N", "4e", 0.3344, 0.1365, 0.6702]], "relaxed_in": "r²SCAN+rVV10", "starting_structure": "a calculated one from the Materials Project", "slab": {"atoms": 48, "thickness_A": 21.0, "surface_cell": {"a": 5.49, "b": 6.95, "gamma": 115.8}}}, "ground_state": {"method": "r²SCAN+rVV10", "program": "dft", "energy_above_hull_meV_per_atom": 439, "magnetic_order": "none"}, "notes_on_the_results": {"notes": ["Relaxing moves N atoms by up to 1.2 Å, so the values are of a face that has rearranged, and may no longer end as it was cut.", "The remaining notes are on the crystal's structure and ground state.", "Another structure of this formula, one from the Materials Project in space group Pbca, lies 29 meV per atom below the crystal."]}, "run_times": {"this_property": ["The learned potential PET-OMat, first guess at the structure, which DFT may not use (16 atoms): 11 s on 4 vCPUs (AMD EPYC).", "The learned potential PET-OMat, screening and relaxations of candidate slabs, 3 runs (at most 128 atoms): from 3.3 min (1 face) to 11 min (15 faces) on 16 vCPUs (AMD EPYC), summing to 18 min.", "r²SCAN+rVV10 relaxation in a fixed cell, 6 runs (cell with vacuum): from 26 s (32 atoms, 9 k-points, 8 steps) to 95 s (48 atoms, 9 k-points, 27 steps) on 16 vCPUs (AMD EPYC), summing to 5.4 min.", "r²SCAN+rVV10 single point, 8 runs (cell with vacuum): from 11 s (32 atoms, 6 k-points) to 41 s (80 atoms, 12 k-points) on 16 vCPUs (AMD EPYC), summing to 2.7 min.", "r²SCAN+rVV10 single point, 4 runs: from 8 s (16 atoms, 48 k-points) to 23 s (32 atoms, 6 k-points, cell with vacuum) on 4 vCPUs (AMD EPYC), summing to 51 s.", "r²SCAN+rVV10 single point with band energies, 3 runs (12 k-points, cell with vacuum): from 33 s (48 atoms, bands at 29 k-points) to 70 s (80 atoms, bands at 22 k-points) on 16 vCPUs (AMD EPYC), summing to 2.9 min.", "r²SCAN+rVV10 single point with band energies, 2 runs (16 atoms, bands at 1 k-point): 7 s (40 k-points) and 8 s (36 k-points) on 4 vCPUs (AMD EPYC).", "HSE06 single point with band energies (16 atoms, 40 k-points, bands at 3 k-points): 31 s on 16 vCPUs (AMD EPYC).", "HSE06 single point, 3 runs (6 k-points, cell with vacuum): from 3.9 min (32 atoms) to 18 min (48 atoms) on 16 vCPUs (AMD EPYC), summing to 26 min.", "Together these used 15 vCPU-hours.", "These runs were for 3 cuts of its faces together."]}}